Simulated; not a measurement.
{"formula": "LaGa2AlS6", "space_group": "C2/c", "property": "refractive index and optical absorption", "method": {"name": "r²SCAN by independent particles, moved to HSE06's gap, without excitons, local fields, phonons or spin–orbit coupling", "program": "dft", "known_error": "In our tests on 54 crystals with direct gaps over 1.2 eV, it missed the refractive index measured below the gap by 3% on average, while Abbe numbers were about a quarter too high, and absorption near the edge was often only half the measured."}, "notes": ["r²SCAN misplaces the f levels of La, so the transitions from or to them are unreliable.", "The onsets share the error of HSE06's gap. In our tests on 150 semiconductors to which it gave 1 to 4 eV, HSE06 missed the measured gap by 0.3 eV on average, and was up to about 1 eV too narrow in ionic ones.", "Coordinates of k are in the reciprocal axes of the conventional cell.", "The remaining notes are on the crystal's structure and ground state.", "The gap in r²SCAN is typically 20 to 30% too narrow, by our tests."], "structure": {"cell": {"a": 12.976, "b": 10.969, "c": 7.282, "beta": 114.81}, "sites": [["La", "4e", 0, 0.1698, 0.25], ["Ga", "8f", 0.1912, 0.4409, 0.1844], ["Al", "4e", 0, 0.814, 0.25], ["S", "8f", 0.1116, 0.0611, 0.6597], ["S", "8f", 0.1291, 0.2556, 0.0415], ["S", "8f", 0.1447, 0.4073, 0.4532]], "relaxed_in": "r²SCAN", "starting_structure": "a calculated one from the Alexandria database"}, "values": {"refractive_index_at_long_wavelengths": 2.33, "electronic_permittivity": 5.44, "refractive_index_at_589_nm": 2.45, "refractive_index_at_589_nm_by_polarisation": {"along b": 2.41, "at 12° from a": 2.43, "at 13° from c": 2.51}, "birefringence_at_long_wavelengths": 0.089, "birefringence_at_589_nm": 0.099, "abbe_number": 15, "onset_of_direct_absorption_at_1_per_μm_eV": 3.36, "onset_above_band_gap_eV": 0.13, "onset_of_direct_absorption_at_10_per_μm_eV": 3.84, "direct_absorption_at_589_nm_per_μm": 0, "efficiency_of_an_ideal_solar_cell_0.5_μm_thick_by_direct_absorption_percent": 1.7}, "ground_state": {"method": "r²SCAN", "program": "dft", "energy_above_hull_meV_per_atom": 93, "magnetic_order": "none"}, "notes_on_the_results": {"notes": ["Every transition is moved up by 0.67 eV, which makes the least direct gap 3.35 eV, as in HSE06. The band gap in HSE06 is 3.23 eV, and without phonons nothing is absorbed between the two.", "The transition across r²SCAN's least direct gap, at a point near k = (0.33, 0, −0.2), is weak: its Kane energy 2|p|²/m is 0.59 eV, as a mean over polarisations. The first transition at that point whose mean Kane energy is 1 eV or more lies 1.30 eV higher.", "Some polarisation reaches 1 per μm at 3.35 eV, and at 3.63 eV all of them do, a spread of 0.28 eV. The first polarisation lies at 35° from a and the last along b, 90° apart.", "Up to 10 eV, the mean ε₂, smoothed by 0.1 eV, has a peak of 8.3 at 6.7 eV."]}, "run_times": {"this_property": ["HSE06 single point with band energies (20 atoms, 30 k-points, bands at 6 k-points): 24 s on 32 vCPUs (AMD EPYC).", "r²SCAN single point with independent-particle optics (20 atoms, 36 k-points, 187 bands, k·p interpolation between the k-points): 1.7 min on 4 vCPUs (AMD EPYC).", "r²SCAN single point with independent-particle optics (20 atoms, 36 k-points, 1 k-point for the optics, 63 empty bands): 34 s on 4 vCPUs (AMD EPYC).", "Together these used 22 vCPU-minutes."]}}